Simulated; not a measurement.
{"material": "amorphous Al₅₉Mg₄₁ oxide", "family": "silicate glasses and oxynitrides", "design": {"base": "Al", "second": "Mg", "second_percent": 41, "third": null, "third_percent": 0, "fourth": null, "fourth_percent": 0, "nitrogen": 0}, "nominal_atomic_percent": {"Al": 25.71, "Mg": 17.86, "O": 56.43}, "method": "One cell of this glass, which learned potentials quenched from the melt and DFT then relaxed. One cell's values scatter about the glass's. Springs kept the hot anions from pairing. So fast a quench leaves more disorder than a real glass has, and the composition may really crystallise or unmix. VASP then calculated the cells in r²SCAN+rVV10 at one k-point, without spin. A cell counts as relaxed if no force is over 0.15 eV/Å. A learned potential proposes how the ions follow a strain or a field, and directions in which it slides are pinned. That can leave one cell's modulus a fifth too high. The moduli are Voigt's averages, an upper bound. Neighbours are counted within 1.32 times the cation's usual distance to its three nearest anions, and their means are over the cations. The mean bond length averages each kind of bond's median. The formation energy is from the elements' crystals and molecules, whose runs had their own cutoff and k-meshes, with no correction. The electrons' responses are plain r²SCAN's. The spectrum is of independent electrons on a finer mesh, with the empty bands raised by HSE06's shift. Tauc's line is fitted where α is 30,000 to 200,000 per cm, and no gap is given where it ends well below the cells' lowest transitions. The index is at 633 nm, from ε∞ in a finite field, with that spectrum's dispersion.", "check_against_measurements": {"summary": "Against measurements on dense films and bulk glasses of oxides and oxynitrides, this method's mean error, and its root-mean-square error in a change, were: density 1% low and 5% (45 cases); Young's modulus 18% low and 21% (29 cases); index 1% high and 3% (34 cases); dielectric constant κ 3% low and 37% (76 cases); Tauc gap 13% low and 23% (31 cases, and 1 with no value). Over amorphous materials of all sorts, they were 1% high and 2% for 50 bond lengths, and 1% high and 13% for 53 coordination numbers. No formation energy or thermal conductivity was compared.", "properties": {"density": {"bar": "met", "least_change_taken_as_resolved": "12%"}, "Young's modulus": {"bar": "missed, with an error in a change of 21% (23% among films), against a bar of 11% and 64% for predicting no change", "least_change_taken_as_resolved": "26%"}, "refractive index": {"bar": "missed, with an error in a change of 4.1% among films, against a bar of 3.5% and 19% for predicting no change", "least_change_taken_as_resolved": "7%"}, "dielectric constant κ": {"bar": "missed, with an error in a change of 37% (45% among films), against a bar of 15% and 90% for predicting no change", "least_change_taken_as_resolved": "57%"}, "Tauc gap": {"bar": "missed, with an error in a change of 23%, against a bar of 9% and 39% for predicting no change", "least_change_taken_as_resolved": "26%"}, "mean bond length": {"bar": "missed, with an error in a change of 2.7% among films, against a bar of 2% and 22% for predicting no change", "least_change_taken_as_resolved": "4%"}, "mean coordination number": {"bar": "missed, with an error in a change of 13% (15% among films), against a bar of 10% and 69% for predicting no change", "least_change_taken_as_resolved": "17%"}}}, "atoms_in_the_cell": {"Al": 26, "Mg": 18, "O": 57}, "density_g_per_cm3": 3.056, "youngs_modulus_gpa": 137.633, "mean_coordination": 4.523, "mean_bond_length_angstrom": 1.893, "formation_energy_ev_per_atom": -3.127, "static_dielectric_constant": 10.697, "refractive_index": 1.667, "tauc_gap_ev": 5.033, "bulk_modulus_gpa": 103.417, "shear_modulus_gpa": 53.839, "electronic_dielectric_constant": 2.734, "hse06_gap_between_levels_at_gamma_ev": 5.102, "failures": [], "structure_from_the_learned_potential": {"cubic_cell_side_angstrom": 10.362, "positions_angstrom": {"Al": [[0.598, 8.525, 2.386], [1.561, 2.419, 5.035], [4.308, 1.503, 5.81], [4.5, 3.842, 3.452], [4.308, 6.661, 6.866], [5.044, 9.034, 2.268], [9.392, 4.558, 8.434], [7.883, 1.775, 1.286], [0.552, 4.973, 0.88], [7.289, 9.476, 10.012], [2.86, 8.746, 8.482], [0.623, 1.718, 1.976], [0.089, 9.667, 10.124], [9.385, 3.175, 5.656], [4.945, 1.377, 1.526], [6.228, 5.155, 8.83], [6.986, 10.33, 6.451], [6.601, 4.885, 1.403], [2.658, 0.169, 3.652], [1.738, 5.037, 6.294], [8.807, 6.597, 2.771], [2.546, 7.336, 0.966], [10.129, 8.673, 7.409], [4.976, 8.743, 5.216], [7.031, 7.885, 7.735], [3.582, 1.33, 9.076]], "Mg": [[6.226, 6.461, 4.019], [6.201, 1.851, 8.692], [8.885, 1.266, 8.35], [1.253, 5.366, 3.612], [6.778, 3.422, 6.258], [6.913, 1.448, 4.143], [9.249, 6.099, 6.111], [1.948, 8.294, 5.769], [0.983, 2.356, 9.695], [3.514, 4.098, 0.558], [8.928, 3.622, 2.936], [10.008, 0.134, 4.69], [3.726, 3.627, 7.681], [1.555, 6.204, 8.829], [8.517, 6.84, 10.109], [7.922, 8.573, 4.415], [5.231, 7.403, 0.141], [3.306, 6.872, 3.722]], "O": [[9.278, 1.715, 2.435], [0.611, 0.806, 0.48], [0.342, 4.079, 4.816], [1.768, 1.97, 3.293], [1.005, 10.005, 3.197], [0.039, 1.742, 5.72], [3.102, 5.552, 7.515], [7.99, 3.062, 4.574], [8.544, 4.324, 6.739], [5.913, 9.281, 0.792], [3.988, 0.142, 2.408], [3.119, 4.875, 3.448], [8.917, 8.856, 0.127], [8.167, 6.482, 4.43], [5.86, 6.413, 7.623], [3.804, 8.388, 6.979], [0.392, 5.32, 7.392], [5.703, 3.748, 7.963], [1.141, 8.505, 0.656], [5.38, 5.223, 0.087], [10.055, 10.082, 8.433], [8.07, 0.052, 4.988], [1.763, 6.426, 5.226], [3.401, 7.632, 9.711], [4.382, 1.64, 7.54], [4.316, 2.949, 1.932], [7.36, 1.653, 7.066], [1.336, 7.987, 7.936], [2.188, 5.611, 0.471], [0.835, 3.292, 1.091], [7.593, 6.354, 1.555], [2.832, 2.938, 9.35], [3.32, 8.916, 4.373], [0.087, 8.915, 5.723], [6.01, 8.486, 3.63], [6.528, 1.213, 2.273], [4.702, 6.794, 5.162], [4.946, 1.389, 10.145], [5.126, 2.831, 4.882], [6.856, 7.676, 9.491], [2.502, 3.444, 6.141], [7.698, 3.531, 1.349], [2.75, 0.984, 5.256], [9.992, 5.313, 2.404], [5.86, 4.89, 3.01], [1.653, 7.139, 2.618], [9.848, 2.894, 8.687], [7.058, 9.725, 8.164], [9.335, 8.239, 2.919], [8.788, 7.494, 7.482], [7.73, 1.021, 10.055], [4.116, 7.551, 1.873], [6.624, 8.479, 6.086], [10.181, 5.676, 9.841], [5.444, 0.203, 5.448], [7.885, 5.111, 9.207], [2.574, 10.344, 8.988]]}}, "structure_relaxed_by_dft": {"cubic_cell_side_angstrom": 10.368, "positions_angstrom": {"Al": [[0.6, 8.525, 2.391], [1.581, 2.409, 5.043], [4.315, 1.502, 5.816], [4.507, 3.838, 3.452], [4.295, 6.661, 6.869], [5.047, 9.036, 2.27], [9.398, 4.573, 8.443], [7.884, 1.769, 1.276], [0.553, 4.984, 0.881], [7.287, 9.477, 10.016], [2.863, 8.755, 8.486], [0.623, 1.742, 1.97], [0.088, 9.676, 10.133], [9.406, 3.192, 5.655], [4.957, 1.372, 1.526], [6.226, 5.166, 8.836], [6.993, 10.328, 6.454], [6.591, 4.887, 1.399], [2.663, 0.162, 3.651], [1.719, 5.024, 6.281], [8.813, 6.593, 2.777], [2.546, 7.34, 0.963], [10.131, 8.679, 7.424], [4.977, 8.747, 5.225], [7.026, 7.883, 7.74], [3.586, 1.335, 9.082]], "Mg": [[6.232, 6.46, 4.033], [6.195, 1.846, 8.687], [8.893, 1.281, 8.356], [1.261, 5.373, 3.618], [6.793, 3.429, 6.269], [6.933, 1.451, 4.148], [9.249, 6.11, 6.122], [1.945, 8.304, 5.773], [0.988, 2.352, 9.699], [3.487, 4.098, 0.582], [8.885, 3.629, 2.911], [10.02, 0.127, 4.7], [3.73, 3.634, 7.694], [1.564, 6.208, 8.828], [8.517, 6.846, 10.113], [7.922, 8.58, 4.409], [5.226, 7.415, 0.138], [3.306, 6.873, 3.726]], "O": [[9.281, 1.737, 2.417], [0.606, 0.81, 0.487], [0.382, 4.121, 4.879], [1.757, 1.971, 3.299], [1.015, 9.992, 3.218], [0.045, 1.75, 5.705], [3.094, 5.548, 7.518], [8.009, 3.069, 4.573], [8.554, 4.331, 6.743], [5.915, 9.285, 0.794], [3.999, 0.145, 2.418], [3.127, 4.877, 3.432], [8.919, 8.863, 0.117], [8.172, 6.481, 4.436], [5.848, 6.424, 7.63], [3.804, 8.393, 6.978], [0.393, 5.332, 7.403], [5.714, 3.756, 7.965], [1.142, 8.512, 0.656], [5.378, 5.231, 0.087], [10.057, 10.097, 8.439], [8.081, 0.049, 4.99], [1.796, 6.436, 5.232], [3.401, 7.635, 9.712], [4.387, 1.646, 7.546], [4.331, 2.946, 1.931], [7.365, 1.65, 7.065], [1.336, 8.0, 7.946], [2.188, 5.62, 0.465], [0.863, 3.305, 1.084], [7.604, 6.343, 1.557], [2.838, 2.939, 9.364], [3.326, 8.914, 4.377], [0.08, 8.91, 5.734], [6.011, 8.482, 3.633], [6.54, 1.211, 2.28], [4.708, 6.791, 5.168], [4.952, 1.385, 10.15], [5.136, 2.825, 4.882], [6.854, 7.675, 9.499], [2.518, 3.436, 6.149], [7.67, 3.523, 1.327], [2.763, 0.975, 5.252], [9.994, 5.3, 2.415], [5.869, 4.892, 3.016], [1.649, 7.13, 2.615], [9.856, 2.905, 8.701], [7.03, 9.724, 8.17], [9.339, 8.235, 2.918], [8.789, 7.501, 7.494], [7.733, 1.016, 10.051], [4.111, 7.561, 1.872], [6.634, 8.477, 6.083], [10.188, 5.69, 9.851], [5.448, 0.196, 5.463], [7.888, 5.132, 9.197], [2.572, 10.355, 8.986]]}}, "run_times": ["melt and quench on the learned potential PET-MAD-S 1.6 (with VASP's single points, to correct its pressure), 6 runs (101 atoms): 5,488 to 11,635 s each on 4 vCPUs (AMD EPYC).", "r²SCAN+rVV10 relaxation in VASP, 6 runs (101 atoms): 235 to 512 s each on 16 vCPUs (AMD EPYC, Intel Xeon).", "r²SCAN response to a field in VASP, 4 runs (101 atoms): 535 to 1,122 s each on 16 vCPUs (AMD EPYC).", "r²SCAN+rVV10 force constants in VASP, 4 runs (101 atoms): 511 to 988 s each on 16 vCPUs (AMD EPYC, Intel Xeon).", "r²SCAN+rVV10 elastic constants in VASP, 6 runs (101 atoms): 589 to 1,184 s each on 16 vCPUs (AMD EPYC, Intel Xeon).", "HSE06 levels in VASP, 4 runs (101 atoms): 113 to 137 s each on 16 vCPUs (AMD EPYC).", "r²SCAN optical spectrum in VASP, 4 runs (101 atoms): 352 to 427 s each on 16 vCPUs (AMD EPYC, Intel Xeon)."]}